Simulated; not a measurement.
{"formula": "Na2Cu2ZrS4", "space_group": "C2/m", "property": "refractive index and optical absorption", "method": {"name": "r²SCAN by independent particles, moved to HSE06's gap, without excitons, local fields, phonons or spin–orbit coupling", "program": "dft"}, "notes": ["Optical spectrum by independent particles, in the DFT code with r²SCAN, without excitons, local fields, phonons or spin–orbit coupling. Every transition is moved up by 0.62 eV, which makes the least direct gap 0.73 eV, as in HSE06. That is also its band gap.", "The remaining notes are on the crystal's structure and ground state.", "r²SCAN puts Cu's and Ag's filled d levels too high, so such a compound's gap is typically 0.6 to 1.1 eV too narrow, and can close."], "caution": "Some of these results are doubtful; see the notes after them.", "structure": {"cell": {"a": 13.676, "b": 3.728, "c": 7.068, "beta": 112.45}, "sites": [["Na", "4i", 0.138, 0, 0.5591], ["Cu", "4i", 0.32, 0, 0.0116], ["Zr", "2a", 0, 0, 0], ["S", "4i", 0.2045, 0, 0.2008], ["S", "4i", 0.4891, 0, 0.2469]], "relaxed_in": "r²SCAN", "starting_structure": "a calculated one from the Materials Project"}, "values": {"refractive_index_at_589_nm": null, "onset_of_direct_absorption_at_1_per_μm_eV": null}, "ground_state": {"method": "r²SCAN", "program": "dft", "energy_above_hull_meV_per_atom": 1, "magnetic_order": "none"}, "notes_on_the_results": {"notes": ["The unshifted direct gap is under 0.15 eV. The dipoles grow as one over that gap, and a shift doesn't shrink them, so the absorption near the edge can be far too high. So none of the figures in these notes is given as a value.", "The transition across r²SCAN's least direct gap, at Γ, is forbidden or nearly so: its Kane energy 2|p|²/m is under 0.01 eV. The first one at that point whose mean Kane energy is 1 eV or more lies 1.64 eV higher.", "Averaged over polarisations, absorption reaches 1 per μm (10⁴ cm⁻¹) at 1.24 eV, which is 0.51 eV above the band gap of 0.73 eV, and 10 per μm at 2.49 eV. At 589 nm (2.10 eV) it is 3.6 per μm. Direct absorption that is under 1 per μm, but can still matter in a thick piece, begins at the least direct gap of 0.73 eV.", "Some polarisation reaches 1 per μm at 1.01 eV, and at 1.82 eV all of them do, a spread of 0.80 eV. The first polarisation lies along b and the last at 7° from a, 90° apart. In between, the strongest absorption falls back to 1.0 per μm, at 1.54 eV.", "Up to 8 eV, the mean ε₂ has peaks of 1.2 at 1.9 eV, 10 at 2.8 eV and 7.9 at 6.3 eV.", "With the ions held, the mean permittivity is 7.40 in the static limit, for a long-wave index of 2.72 and a birefringence of 0.409. At 589 nm the mean refractive index is 3.07 (2.63 nearly perpendicular to the ab plane, 2.90 along b and 3.59 at 3° from a), with a birefringence of 0.960. That photon's energy lies above the direct gap, so the index there is the real part of a complex one, and can change fast with the wavelength. The mean index rises by 0.9385 from 656 to 486 nm, for an Abbe number of 2.2, which doesn't count, since the crystal absorbs at or near those wavelengths.", "Sunlight (AM1.5G) offers 59.0 mA/cm² above the band gap of 0.73 eV, of which a film 500 nm thick on a mirror, with no reflection at its front, absorbs 38.2. With only the radiative loss of a perfect absorber with that gap, the film's efficiency would be 15.5%.", "The shift exceeds the gap that it corrects, so the strength of the absorption near the edge is uncertain."], "on_the_method": {"known_error": "Our tests don't cover a spectrum that fails its checks."}}, "run_times": {"this_property": ["HSE06 single point with band energies, 2 runs (9 atoms, 108 k-points): 17 s (bands at 3 k-points) and 37 s (bands at 5 k-points) on 16 vCPUs.", "HSE06 single point (9 atoms, 108 k-points): 64 s on 16 vCPUs (AMD EPYC).", "r²SCAN single point with independent-particle optics, 2 runs (9 atoms, 200 k-points): 11 s (1 k-point for the optics, 17 empty bands) and 7.3 min (39 empty bands) on 4 vCPUs (AMD EPYC).", "Together these used 61 vCPU-minutes."]}}